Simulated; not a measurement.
{"formula": "FrCoF6", "space_group": "P-1", "property": "refractive index and optical absorption", "method": {"name": "r²SCAN+U by independent particles, moved to HSE06's gap, without excitons, local fields, phonons or spin–orbit coupling", "program": "dft", "known_error": "We have no test on magnets, and in our tests on 54 other crystals with direct gaps over 1.2 eV, it missed the refractive index measured below the gap by 3% on average."}, "notes": ["Spin–orbit coupling, which is left out, narrows the band gap by an estimated 0.09 eV, and may move the onsets by as much.", "The onsets share the error of HSE06's gap. In our tests on 44 magnetic insulators of 3d metals, HSE06 missed the measured gap, mostly an edge of absorption, by 0.7 eV on average, and was usually too wide.", "The remaining notes are on the crystal's structure and ground state.", "Nearly all the compounds of Fr from which the hull is built are copies of like elements' compounds, so a missing competing phase is likelier than usual.", "In our tests on five chlorides and bromides, the gap in r²SCAN with a U was up to 1.5 eV too narrow. We have tested no fluoride, whose gap may be several eV too narrow.", "r²SCAN+U can choose the wrong magnetic order, or give one to a crystal that really has none.", "With a U, an order of the d orbitals can distort a crystal far more than it really does."], "caution": "Some of these results are doubtful; see the notes after them.", "values": {"refractive_index_at_long_wavelengths": 1.8, "electronic_permittivity": 3.23, "refractive_index_at_589_nm": 1.89, "refractive_index_at_589_nm_by_polarisation": {"at 39° from a": 1.88, "at 43° from c": 1.88, "at 24° from b": 1.91}, "birefringence_at_long_wavelengths": 0.02, "birefringence_at_589_nm": 0.03, "abbe_number": 9.6, "onset_of_direct_absorption_at_1_per_μm_eV": 2.96, "onset_above_band_gap_eV": 0.1, "onset_of_direct_absorption_at_10_per_μm_eV": 3.58, "direct_absorption_at_589_nm_per_μm": 0, "efficiency_of_an_ideal_solar_cell_0.5_μm_thick_by_direct_absorption_percent": 4.4}, "structure": {"cell": {"a": 5.024, "b": 5.115, "c": 5.428, "alpha": 92.53, "beta": 94.62, "gamma": 100.78}, "sites": [["Fr", "1a", 0, 0, 0], ["Co", "1h", 0.5, 0.5, 0.5], ["F", "2i", 0.1821, 0.305, 0.5356], ["F", "2i", 0.3667, 0.6085, 0.22], ["F", "2i", 0.41, 0.7654, 0.6652]], "relaxed_in": "r²SCAN+U (U = 2.3 eV on Co)", "starting_structure": "a guess, made by putting other elements into another crystal's structure, with its cell estimated from like compounds, by learned potentials and a fit to DFT's volumes"}, "ground_state": {"method": "r²SCAN+U", "program": "dft", "energy_above_hull_meV_per_atom": 0, "magnetic_order": "antiferromagnetic", "kind_of_order_is_decided_in_this_method": false}, "notes_on_the_results": {"notes": ["Every transition is moved up by 1.57 eV, which makes the least direct gap 2.95 eV, as in HSE06. The band gap in HSE06 is 2.86 eV, and without phonons nothing is absorbed between the two.", "The transition across r²SCAN+U's least direct gap is forbidden or nearly so: its Kane energy 2|p|²/m is under 0.01 eV. No transition at that point up to 3.0 eV higher has a mean Kane energy of 1 eV.", "Some polarisation reaches 1 per μm at 2.95 eV, and at 3.32 eV all of them do, a spread of 0.37 eV. The first polarisation lies at 32° from b and the last at 35° from a, 73° apart. In between, the strongest absorption falls back to 1.7 per μm, at 3.14 eV.", "Up to 10 eV, the mean ε₂, smoothed by 0.1 eV, has 5 peaks, of which the lowest in energy and the most prominent are 4.9 at 3.9 eV, 2.6 at 4.7 eV, 3.5 at 6.0 eV and 4.2 at 6.7 eV.", "Sunlight (AM1.5G) offers 2.6 mA/cm² above the band gap of 2.86 eV, of which a film 500 nm thick on a mirror, with no reflection at its front, absorbs 1.9 by direct transitions. With only the radiative loss of a perfect absorber with that gap, a film's efficiency would be 4.4%. That is as uncertain as the absorption near the edge.", "The shift exceeds the gap that it corrects, so the strength of the absorption near the edge is uncertain. Where that absorption is strong, the index is uncertain too, even at long wavelengths. In a magnet one shift for all transitions is crude, and those within an ion's own shell, which colour many such crystals, are missing.", "The remaining notes are on the crystal's structure and ground state.", "The crystal's relaxation began in space group R-3m with 8 atoms in the primitive cell, and didn't keep that symmetry.", "The magnetic order is undecided, since the lowest states are too close to rank with confidence."]}, "run_times": {"this_property": ["HSE06 single point with band energies (16 atoms, 24 k-points, bands at 4 k-points, spin-polarised): 32 s on 32 vCPUs (AMD EPYC).", "r²SCAN+U single point with independent-particle optics, 2 runs (16 atoms, 160 k-points, spin-polarised): 1.8 min (1 k-point for the optics, 32 empty bands) and 17 min (66 empty bands, k·p interpolation between the k-points) on 16 vCPUs (AMD EPYC).", "Together these used 5.4 vCPU-hours."]}}